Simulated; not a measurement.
{"title": "On bare Cu₂O(111), Hhfac hands one hfac to one Cu atom, while the rest of it bonds to an O atom", "sort": "barrier of a ligand's transfer to an oxide", "process": "A model of a step in thermal atomic layer etching. Materials and reagents are varied systematically, so this pair needn't be a known or workable etch.", "equation": "O* + Hhfac → O–H* + hfac*", "notation": "A star marks what is bound to the surface. Each gas is the one written molecule, though some would condense or form dimers, as those of Al and Ga do strongly. hfac is hexafluoroacetylacetonate.", "surface": "bare Cu₂O(111). The reacting atom is one of the top Cu atoms, chosen for its low coordination. It starts with 1 O as neighbours. Only paths that hand the ligand to that atom were searched.", "series": [{"series": "On oxides, Hhfac hands one hfac to a metal atom, while the rest of it bonds to an O atom", "what_changes": "the surface", "here": "bare Cu₂O(111)"}, {"series": "On bare Cu₂O(111), HL hands one L to one Cu atom, while the rest of it bonds to an O atom", "what_changes": "the ligand L", "here": "hfac"}], "method": {"slab": "The slab was cut from the bulk crystal, with 4 trilayers, of which the lowest 2 are held. Its back is bare and relaxed. A search with a learned potential then led to a lower form of its top, which DFT confirmed and relaxed. For this record DFT relaxed all but the 48 held atoms of the slab's 96 (Cu₆₄O₃₂), in a periodic cell of 11.96 by 11.96 Å at 120° (1.24 nm²) that is 27.5 Å high.", "dft": "Plane-wave PAW DFT, with a cutoff of 570 eV (around which the plane waves fade out), the Γ point alone, Gaussian smearing of 0.02 eV and a dipole correction. Each gas is one molecule in a box, at the same cutoff. Structures were converged on r²SCAN+rVV10's own forces, to 0.03 eV/Å unless a doubt says otherwise, by our optimiser, in which a learned potential only chooses the next point. Each energy is then a single point with a search for lower electronic states, magnetic ones included. The values in HSE06-D3(BJ), rev-vdW-DF2 and RPBE are such single points on r²SCAN+rVV10's structures, and not those methods' own minima or saddles. RPBE has no dispersion term, so can put a state that dispersion binds, as it does a large adsorbed molecule, far too high.", "search": "Paths were searched with the potential PET-MAD (PET-MAD-S 1.6, learned from r²SCAN without spin), with D3(BJ) added. From 16 choices of reacting atoms it relaxed 224 poses with the bonds half made, tried to climb from 34 of them to saddles, and drove the bonds from 20 other starts, and found 36 paths, repeats included. The choices were of these sorts: H goes to a bridging O that isn't bonded to that Cu atom; H goes to a bridging O of the same Cu atom. One of the lowest paths was then tried in the DFT run that was kept. A lower path, or another reaction altogether, may exist. Any barrier between the gas and the path's start wasn't searched for in DFT.", "warnings": "The optimiser's points go through the program's interface for dynamics, which can warn of a trajectory's energy whenever the search jumps to an unrelated structure. A real change of electronic state at a given structure shows against its single point, and is then listed as a doubt."}, "known_errors": ["This sort of step hasn't been checked against measurements on surfaces.", "A search with twice the effort and another seed led DFT to a highest saddle or a product over 0.1 eV lower in 8 of 28 repeated cases (by up to 1.19 eV), and to another sort of outcome in 3. On bare oxides alone, it found a lower one in 4 of 7. A finer k-mesh changed 14 cases' energies by 0.003 eV on average (0.4% of their mean size), and by at most 0.01.", "Molecules and crystals passed our check of the changes between like cases, against measured or tabulated enthalpies, which include the vibrations that these energies lack. r²SCAN+rVV10's mean errors, with their shares of the enthalpies' mean size, were 0.17 eV (5%) for 19 sublimations of halides, 0.10 eV (9%) for 13 gaseous dimers and adducts, 0.31 eV (33%) for 9 gas reactions that each exchange two to four F for Cl (half of it from InF₃ alone) and 0.33 eV (35%) for 4 reactions that form gaseous acetylacetonates. In the first two groups its values mostly lie above the enthalpies. On r²SCAN+rVV10's structures the four shares were 4, 8, 50 and 52% in HSE06-D3(BJ); 11, 10, 39 and 46% in rev-vdW-DF2; 43, 42, 41 and 53% in RPBE; 4, 5, 35 and 24% in ωB97M-V.", "Energies are electronic ones, extrapolated to no smearing, with no zero-point, thermal or entropy terms and no spin–orbit coupling. They hold for this slab and coverage, and the slab's size wasn't varied for this case."], "doubts": ["This is the stoichiometric face, whose singly bonded Cu atoms move easily. A face without them may be more stable, and wasn't tried."], "reacting_bonds": {"site_and_mechanism": "H goes to a bridging O that isn't bonded to that Cu atom", "bonds_to_form": ["O98–Cu80", "H97–O95"], "bonds_to_break": ["H97–O110"]}, "outcome": "No barrier was found along this path. DFT followed it downhill to the reacted state. It starts 0.24 eV below the reactants apart, with the gas's nearest atom 3.3 Å from one of the surface's.", "values": [{"quantity": "barrier from the path's start to its end", "definition": "No saddle was found, in r²SCAN+rVV10. The other methods didn't test that.", "eV": {"r²SCAN+rVV10": 0.0}}, {"quantity": "reaction energy", "definition": "The energy of the path's end less that of the reactants apart. It's negative where the step releases energy. The product is the minimum in which this path ends, and may not be the lowest.", "eV": {"r²SCAN+rVV10": -1.47, "HSE06-D3(BJ)": -1.6, "rev-vdW-DF2": -1.18, "RPBE": -0.31}, "agreement": "The slab's 3 methods with dispersion agree on the sign, and span 0.42 eV, or 29% of r²SCAN+rVV10's value. RPBE, without dispersion, has the same sign as r²SCAN+rVV10."}, {"quantity": "reaction energy once the surface has settled", "definition": "The same equation's energy, with the surface after in the lowest form that a separate search found for the ligand on that atom. It was relaxed by DFT, at a cutoff of 570 eV throughout, and no path to it was calculated. This record's doubts don't cover that form. The surface's own O may have changed sites or bonds in it. r²SCAN+rVV10 chose that product, and in RPBE the path's own is lower.", "eV": {"r²SCAN+rVV10": -1.71, "rev-vdW-DF2": -1.22, "RPBE": -0.04, "HSE06-D3(BJ)": -1.58}, "agreement": "The slab's 3 methods with dispersion agree on the sign, and span 0.49 eV, or 29% of r²SCAN+rVV10's value. RPBE, without dispersion, has the same sign as r²SCAN+rVV10."}], "notes": ["DFT's first path began at +0.15 eV from the reactants apart in r²SCAN+rVV10, had no saddle, and left the barrier unknown. It then tried the proposed paths that have saddles. This record gives the second path. The first's reaction energy is -1.51 eV."], "states": {"about": "All of these are r²SCAN+rVV10's, unless a key names another method. An atom's number is its place in the cell, and a bonded neighbour is any atom within about 1.3 times the sum of the covalent radii, which at a saddle can be a mere contact. Energies count from the surface before the step, with any arriving gas far away. Stiff vibrations are the harmonic ones above 1300 cm⁻¹, of the atoms around the reacting bonds alone. A slab's gap and edges are those of the whole thin slab at its k-points, surface states and underside included, so they aren't the material's own. Where a molecule has no bound empty level, its LUMO is a state of its box. The dipole is the whole cell's, and is positive where its positive end is on top.", "in_order": [{"state": "the surface before the step", "is": "a minimum", "bonded_neighbours_Å": {"Cu80": "O72 1.89, Cu81 2.40, Cu87 2.43, Cu61 2.48, Cu90 2.52", "O95": "Cu92 1.80, Cu87 1.80, Cu83 1.81"}, "bader_charges_e": {"Cu80": 0.33, "O95": -1.07}, "gap_eV": {"r²SCAN+rVV10": 0.86, "HSE06-D3(BJ)": 2.01}, "band_edges_from_the_vacuum_eV": {"r²SCAN+rVV10": {"highest_filled": -5.03, "lowest_empty": -4.17}, "HSE06-D3(BJ)": {"highest_filled": -5.62, "lowest_empty": -3.61}}, "dipole_e_Å": 0.13}, {"state": "the arriving gas", "is": "a molecule of C₅H₂O₂F₆", "lengths_Å": {"H97–O110": 1.01}, "stiff_vibrations_per_cm": [1388, 1543, 1665, 2895], "bonded_neighbours_Å": {"H97": "O110 1.01", "O98": "C99 1.23", "O110": "H97 1.01, C105 1.31"}, "bader_charges_e": {"H97": 0.65, "O98": -1.15, "O110": -1.16}, "homo_lumo_gap_eV": {"r²SCAN+rVV10": 3.76, "HSE06-D3(BJ)": 4.67}}, {"state": "the path's start", "is": "no minimum, but the point from which DFT's free relaxation began, as the potential's search placed it", "energy_eV": -0.24, "lengths_Å": {"O98–Cu80": 3.92, "H97–O95": 3.34, "H97–O110": 1.01}}, {"state": "the path's end", "is": "a minimum", "energy_eV": -1.47, "lengths_Å": {"O98–Cu80": 1.83, "H97–O95": 1.04, "H97–O110": 1.45}, "stiff_vibrations_per_cm": [1476, 1627, 2335], "bonded_neighbours_Å": {"Cu80": "O98 1.83, O72 1.84, Cu90 2.80", "O95": "H97 1.04, Cu92 1.85, Cu83 1.85, Cu87 1.87", "H97": "O95 1.04", "O98": "C99 1.27, Cu80 1.83", "O110": "C105 1.24"}, "bader_charges_e": {"Cu80": 0.62, "O95": -1.2, "H97": 0.67, "O98": -1.22, "O110": -1.2, "sum over the atoms from the gas": -0.12}, "gap_eV": {"r²SCAN+rVV10": 0.86, "HSE06-D3(BJ)": 1.95}, "dipole_e_Å": -0.12, "other_bonds_since_the_reactants": "Cu80–Cu81 parted"}]}, "structures": {"about": "Positions in Å of the reacting groups and the atoms that hold them, with the vacuum along +z. The minima and saddles are r²SCAN+rVV10's. The slab is periodic in its plane, so two bonded atoms may be printed a cell apart.", "the path's start": "Cu61 1.25 4.74 11.33; O72 2.68 5.69 12.09; Cu80 2.27 4.67 13.63; Cu81 1.13 2.55 13.92; Cu83 6.70 3.36 13.91; Cu87 3.97 2.94 13.94; Cu90 -0.22 5.02 13.89; Cu92 5.21 5.76 13.98; O95 5.19 4.08 14.62; H97 4.48 4.23 17.87; O98 3.17 5.04 17.42; C99 2.65 5.25 18.53; C100 1.32 6.03 18.53; F101 1.45 7.16 17.84; F102 0.37 5.29 17.95; F103 0.92 6.34 19.77; C104 3.20 4.82 19.77; C105 4.38 4.13 19.72; C106 5.08 3.62 20.98; F107 4.35 3.87 22.07; F108 5.28 2.30 20.90; F109 6.27 4.21 21.12; O110 5.03 3.84 18.63; H111 2.72 5.03 20.71", "the path's end": "Cu61 1.22 4.68 11.46; O72 2.63 5.66 12.16; Cu80 2.48 5.47 13.99; Cu81 1.15 2.68 13.78; Cu83 6.83 3.53 13.84; Cu87 4.07 3.07 13.74; Cu90 -0.29 5.17 13.78; Cu92 5.31 6.02 13.93; O95 5.28 4.27 14.52; H97 5.16 4.22 15.56; O98 2.90 5.18 15.75; C99 2.57 5.39 16.95; C100 1.26 6.15 17.17; F101 1.32 7.35 16.57; F102 0.23 5.48 16.62; F103 0.97 6.35 18.46; C104 3.31 5.01 18.06; C105 4.54 4.34 17.98; C106 5.21 3.93 19.31; F107 4.51 4.30 20.40; F108 5.38 2.61 19.36; F109 6.42 4.50 19.41; O110 5.21 4.00 16.99; H111 2.91 5.22 19.04"}, "run_times": ["search for a molecule's low forms with the learned potential OrbMol-v2 (15 atoms): 82 s on 8 vCPUs (AMD EPYC).", "search for the step's paths with the learned potential PET-MAD and D3(BJ) (111 atoms): 4,366 s on 16 vCPUs (AMD EPYC).", "r²SCAN+rVV10 relaxation, with the learned potential PET-MAD choosing the steps, 8 runs (96 to 111 atoms): 63 to 260 s each on 16 vCPUs (AMD EPYC, Intel Xeon).", "r²SCAN+rVV10 single point, with a search for lower electronic states, 12 runs (96 to 111 atoms): 129 to 464 s each on 16 vCPUs (AMD EPYC, Intel Xeon).", "r²SCAN+rVV10 relaxation of a molecule in the DFT code, with the learned potential PET-MAD choosing the steps (15 atoms): 44 s on 8 vCPUs (AMD EPYC).", "r²SCAN+rVV10 single point of a molecule in the DFT code, with a search for lower electronic states (15 atoms): 38 s on 8 vCPUs (AMD EPYC).", "r²SCAN+rVV10 search for saddles and their ends in the DFT code, with the learned potential PET-MAD choosing the steps, 2 runs (111 atoms): 709 to 955 s each on 16 vCPUs (AMD EPYC, Intel Xeon).", "rev-vdW-DF2 single point of a molecule in the DFT code, with a search for lower electronic states (15 atoms): 22 s on 8 vCPUs (AMD EPYC).", "RPBE single point of a molecule in the DFT code, with a search for lower electronic states (15 atoms): 12 s on 8 vCPUs (AMD EPYC).", "HSE06-D3(BJ) single point of a molecule in the DFT code, with a search for lower electronic states, 2 runs (15 atoms): 17 to 19 s each on one H200.", "rev-vdW-DF2 single point, with a search for lower electronic states, 4 runs (96 to 111 atoms): 70 to 160 s each on 16 vCPUs (AMD EPYC, Intel Xeon).", "RPBE single point, with a search for lower electronic states, 4 runs (96 to 111 atoms): 48 to 212 s each on 16 vCPUs (AMD EPYC, Intel Xeon).", "HSE06-D3(BJ) single point, with a search for lower electronic states, 4 runs (96 to 111 atoms): 22 to 27 s each on one H200.", "r²SCAN+rVV10 force constants by finite differences in the DFT code, 4 runs (96 to 111 atoms): 337 to 909 s each on 16 vCPUs (AMD EPYC, Intel Xeon).", "r²SCAN+rVV10 force constants by finite differences in the DFT code (15 atoms): 146 s on 8 vCPUs (AMD EPYC).", "search for low forms with the learned potential PET-MAD and D3(BJ), 3 runs (96 to 111 atoms): 1,150 to 2,227 s each on 16 vCPUs (AMD EPYC, Intel Xeon).", "search for low forms with the learned potential PET-MAD and D3(BJ) (96 atoms): 1,733 s on 32 vCPUs (AMD EPYC).", "r²SCAN+rVV10 relaxation of a molecule in the DFT code, with the learned potential OrbMol-v2 choosing the steps (15 atoms): 27 s on 16 vCPUs (AMD EPYC).", "r²SCAN+rVV10 single point of a molecule in the DFT code, with a search for lower electronic states (15 atoms): 29 s on 16 vCPUs (AMD EPYC).", "rev-vdW-DF2 single point of a molecule in the DFT code, with a search for lower electronic states (15 atoms): 20 s on 16 vCPUs (AMD EPYC).", "RPBE single point of a molecule in the DFT code, with a search for lower electronic states (15 atoms): 13 s on 16 vCPUs (AMD EPYC).", "ωB97M-V single point of a molecule in the DFT code, with a search for lower electronic states (15 atoms): 22 s on one H200."]}